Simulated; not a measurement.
{"material": "amorphous Zr₅₃B₂₈Cu₁₃Ti₆", "family": "amorphous metals", "design": {"base": "Zr", "second": "B", "second_percent": 28, "third": "Cu", "third_percent": 13, "fourth": "Ti", "fourth_percent": 6}, "nominal_atomic_percent": {"B": 28.0, "Cu": 13.0, "Ti": 6.0, "Zr": 53.0}, "method": "One cell of this glass, which learned potentials quenched from the melt and DFT then relaxed. One cell's values scatter about the glass's. So fast a quench leaves more disorder than a real glass has, and the composition may really crystallise or unmix. VASP then calculated the cells in r²SCAN at one k-point, without spin. A cell counts as relaxed if no force is over 0.15 eV/Å. A learned potential proposes how the ions follow a strain, and directions in which it slides are pinned. That can leave one cell's modulus a fifth too high. The moduli are Voigt's averages, an upper bound. Neighbours are counted within the mean of their solid-angle shells (but within 0.4 Å of the sum of their covalent radii for a pair of B or P with B, Si, P or Ge), and their means are over the atoms. The mean bond length averages each kind of bond's median. The formation energy is from the elements' crystals and molecules, whose runs had their own cutoff and k-meshes, with no correction.", "check_against_measurements": {"summary": "Against measurements on amorphous metals, this method's mean error, and its root-mean-square error in a change, were: density 3% high and 9% (31 cases); Young's modulus 9% low and 17% (58 cases, and 2 with no value). Over amorphous materials of all sorts, they were 1% high and 2% for 50 bond lengths, and 1% high and 13% for 53 coordination numbers. No formation energy or thermal conductivity was compared. Magnetisations were compared almost only for alloys rich in Fe, Co and Ni. The spins start parallel, so a dilute alloy can keep a moment here and really be no ferromagnet, as Co₄₅Y₅₅ did, with 0.12 T.", "properties": {"density": {"bar": "missed, with an error in a change of 9%, against a bar of 5.5% and 80% for predicting no change", "least_change_taken_as_resolved": "10%"}, "Young's modulus": {"bar": "missed, with an error in a change of 17% (20% among films), against a bar of 11% and 81% for predicting no change", "least_change_taken_as_resolved": "22%"}}}, "caution": "Some of these results are doubtful; see the notes after them.", "atoms_in_the_cell": {"B": 27, "Cu": 13, "Ti": 6, "Zr": 52}, "density_g_per_cm3": 6.307, "mean_coordination": 11.367, "mean_bond_length_angstrom": 2.845, "formation_energy_ev_per_atom": -0.203, "failures": ["It gave no elastic constants. The learned potential, which proposes the ions' moves, kept sliding into other minima."], "structure_from_the_learned_potential": {"cubic_cell_side_angstrom": 11.756, "positions_angstrom": {"B": [[4.289, 10.466, 0.911], [1.295, 4.653, 9.394], [11.523, 9.237, 2.021], [7.861, 9.059, 8.08], [0.173, 10.531, 0.943], [3.61, 2.456, 1.619], [1.093, 11.43, 7.82], [3.991, 2.333, 6.795], [7.131, 11.266, 5.439], [10.666, 9.286, 6.559], [5.824, 8.039, 2.159], [10.769, 1.838, 2.984], [4.917, 6.695, 7.885], [7.348, 0.461, 9.958], [7.373, 2.057, 10.585], [5.122, 11.326, 8.175], [9.167, 7.426, 10.54], [5.186, 2.501, 2.167], [6.002, 3.638, 3.238], [10.717, 9.746, 4.841], [9.493, 9.792, 7.779], [0.405, 1.11, 8.365], [5.012, 4.948, 3.789], [0.174, 8.947, 3.694], [4.549, 9.31, 2.255], [1.643, 7.99, 4.197], [11.295, 5.974, 0.39]], "Cu": [[9.218, 3.282, 10.984], [3.515, 9.38, 4.427], [3.349, 10.463, 10.843], [4.077, 7.962, 9.25], [8.26, 3.885, 8.511], [9.845, 10.275, 1.155], [9.85, 5.665, 3.625], [0.489, 5.831, 7.463], [5.874, 4.889, 8.181], [2.489, 4.729, 2.249], [2.045, 6.586, 9.155], [4.441, 5.703, 10.069], [2.026, 8.542, 10.621]], "Ti": [[7.486, 11.267, 7.708], [4.785, 6.139, 5.694], [7.694, 8.104, 0.511], [7.117, 6.663, 6.749], [1.967, 5.35, 4.865], [6.564, 4.141, 10.506]], "Zr": [[1.799, 1.391, 6.089], [9.596, 7.373, 8.107], [0.257, 11.455, 3.292], [6.9, 7.203, 9.643], [1.799, 5.855, 11.642], [2.156, 0.48, 0.483], [8.696, 3.15, 3.717], [3.157, 4.397, 7.684], [8.274, 1.764, 6.251], [10.802, 1.054, 0.732], [6.165, 3.727, 5.744], [10.709, 5.337, 9.977], [9.213, 4.876, 6.253], [8.492, 9.127, 5.714], [5.933, 1.945, 8.561], [9.434, 1.407, 9.204], [4.986, 4.797, 1.259], [5.936, 10.252, 10.17], [2.7, 7.498, 6.482], [1.307, 10.027, 5.689], [11.506, 3.304, 7.691], [10.707, 11.698, 6.689], [11.213, 8.234, 11.588], [3.778, 7.02, 3.144], [2.934, 1.163, 8.943], [8.171, 0.413, 0.422], [5.557, 9.054, 7.11], [11.476, 3.275, 4.757], [3.015, 10.119, 8.266], [7.449, 3.142, 1.232], [10.757, 3.986, 1.507], [6.137, 9.38, 4.166], [8.831, 5.89, 0.693], [3.344, 3.374, 10.942], [9.002, 9.931, 10.14], [4.797, 0.251, 6.001], [0.518, 2.65, 10.518], [9.497, 8.434, 2.986], [0.322, 11.141, 10.182], [4.543, 7.985, 0.141], [5.3, 1.183, 0.084], [0.309, 8.778, 8.394], [0.397, 6.718, 2.502], [6.495, 1.089, 3.57], [11.325, 7.268, 5.427], [9.032, 11.609, 3.72], [3.741, 2.967, 4.182], [3.813, 0.078, 2.899], [2.099, 9.312, 1.855], [6.655, 10.261, 1.557], [1.306, 2.506, 2.329], [7.013, 6.175, 3.47]]}}, "structure_relaxed_by_dft": {"cubic_cell_side_angstrom": 11.742, "positions_angstrom": {"B": [[4.224, 10.359, 0.966], [1.061, 4.766, 9.349], [11.517, 9.172, 2.048], [7.81, 9.047, 8.012], [0.229, 10.451, 0.967], [3.574, 1.964, 1.672], [1.118, 11.478, 7.809], [3.948, 2.511, 6.644], [7.161, 11.364, 5.234], [10.668, 9.307, 6.554], [5.82, 7.904, 2.125], [10.851, 1.839, 3.077], [4.923, 6.689, 7.894], [7.339, 0.418, 9.829], [7.307, 2.004, 10.51], [5.198, 11.379, 8.1], [9.108, 7.406, 10.52], [5.069, 2.675, 1.886], [5.923, 3.675, 3.093], [10.751, 9.722, 4.812], [9.5, 9.808, 7.769], [0.39, 1.151, 8.414], [4.996, 4.954, 3.761], [0.188, 8.855, 3.718], [4.572, 9.213, 2.261], [1.615, 7.888, 4.277], [11.204, 5.816, 0.48]], "Cu": [[9.195, 3.152, 10.983], [3.615, 9.444, 4.614], [3.387, 10.394, 10.839], [4.058, 7.996, 9.228], [8.291, 3.782, 8.48], [9.869, 10.217, 1.144], [9.857, 5.601, 3.656], [0.46, 5.857, 7.525], [6.042, 4.951, 8.062], [2.842, 5.013, 2.213], [1.968, 6.673, 9.216], [4.511, 5.695, 10.042], [1.921, 8.606, 10.69]], "Ti": [[7.462, 11.284, 7.614], [4.629, 5.674, 5.871], [7.705, 8.171, 0.553], [7.014, 6.975, 6.561], [1.949, 5.308, 5.009], [6.653, 4.17, 10.435]], "Zr": [[1.757, 1.45, 6.082], [9.569, 7.374, 8.089], [0.364, 11.44, 3.298], [6.888, 7.18, 9.601], [1.671, 5.713, 11.601], [2.154, 0.402, 0.477], [8.573, 3.215, 3.634], [3.101, 4.351, 8.011], [8.348, 1.733, 6.086], [10.904, 0.996, 0.779], [6.184, 3.565, 5.649], [10.493, 5.296, 10.024], [8.951, 4.923, 6.23], [8.515, 9.255, 5.678], [5.891, 1.999, 8.513], [9.45, 1.388, 9.117], [5.412, 5.326, 1.239], [5.948, 10.175, 10.152], [2.703, 7.44, 6.602], [1.333, 9.995, 5.687], [11.414, 3.372, 7.661], [10.751, 11.697, 6.681], [11.16, 8.133, 11.616], [3.877, 7.084, 3.418], [2.935, 1.193, 9.015], [8.257, 0.398, 0.301], [5.452, 9.128, 7.005], [11.438, 3.449, 4.73], [3.071, 10.207, 8.264], [7.292, 3.079, 1.084], [10.568, 3.836, 1.524], [6.274, 9.356, 4.083], [8.713, 5.851, 0.714], [3.571, 3.327, 11.355], [8.965, 9.855, 10.097], [4.84, 0.371, 5.945], [0.597, 2.696, 10.527], [9.493, 8.315, 2.997], [0.221, 11.152, 10.155], [4.455, 7.946, 0.144], [5.283, 0.95, 0.06], [0.302, 8.847, 8.411], [0.435, 6.566, 2.591], [6.415, 1.165, 3.393], [11.258, 7.238, 5.456], [9.12, 11.652, 3.599], [3.696, 2.919, 4.086], [3.74, 11.626, 3.002], [2.098, 9.208, 1.938], [6.56, 10.346, 1.583], [1.337, 2.759, 2.197], [7.094, 6.167, 3.575]]}}, "notes_on_the_results": {"known_limit": "This method's moduli of metallic glasses are probably too high for r²SCAN, because DFT's stresses are taken along the ions' moves that a learned potential proposes. "}, "run_times": ["melt and quench on the learned potential PET-MAD-S 1.6 (with VASP's single points, to correct its pressure), 6 runs (98 to 102 atoms): 5,103 to 7,709 s each on 4 vCPUs (AMD EPYC, Intel Xeon).", "r²SCAN relaxation in VASP, 6 runs (98 to 102 atoms): 1,856 to 6,479 s each on 16 vCPUs (AMD EPYC).", "r²SCAN elastic constants in VASP, with no result: 335 s on 16 vCPUs (Intel Xeon).", "r²SCAN elastic constants in VASP, 5 runs (98 to 102 atoms): 2,772 to 3,851 s each on 16 vCPUs (AMD EPYC)."]}